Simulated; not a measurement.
{"formula": "Zr2Rh12Si7", "space_group": "P-3", "property": "Bader charges", "method": {"name": "r²SCAN, with Bader's analysis of the density", "program": "our DFT code", "known_error": "In our tests on over 100 crystals, our DFT code's and VASP's mean charges of an element differed by 0.01 e in the median, and by about 0.3 e at most, in perchlorates, where our DFT code's match a calculation with all the electrons."}, "notes": ["Sites are numbered by element in the order of the structure's list, and are given only where an element's atoms differ by 0.05 e or more.", "A Bader charge is not an oxidation state: in a salt it's usually smaller, and in an alloy it also counts how the atoms share the space.", "Our own script averages the atoms' charges, and gives any maximum of the density on a bond between two like atoms of a non-metal or metalloid to those atoms.", "Electrons between the atoms, as in an electride, count as an atom's unless the density has a maximum there."], "caution": "The crystal's structure or ground state is in some doubt; see the notes after the results.", "structure": {"cell": {"a": 9.595, "c": 3.782}, "sites": [["Zr", "2d", "1/3", "2/3", 0.2482], ["Rh", "6g", 0.0669, 0.4463, 0.7483], ["Rh", "6g", 0.1208, 0.2651, 0.2448], ["Si", "1a", 0, 0, 0], ["Si", "6g", 0.1138, 0.709, 0.7485]], "relaxed_in": "r²SCAN", "starting_structure": "a calculated one from the Alexandria database"}, "values": {"mean_charges_e": {"Zr": 1.83, "Rh": -0.82, "Si": 0.89}, "charges_of_unlike_sites_e": {"Rh1": -0.98, "Rh2": -0.67, "Si1": 0.96, "Si2": 0.87}, "mean_basin_volumes_Å3": {"Zr": 14.0, "Rh": 16.9, "Si": 10.1}}, "ground_state": {"method": "r²SCAN", "program": "our DFT code", "energy_above_hull_meV_per_atom": 5, "magnetic_order": "none"}, "notes_on_the_results": {"notes": ["The remaining notes are on the crystal's structure and ground state.", "The ground state's bands, in r²SCAN, touch or overlap only slightly, and that functional can close a real gap."]}, "run_times": {"this_property": ["Our DFT code, r²SCAN single point with Bader charges (21 atoms, 324 k-points): 43 s on 16 vCPUs (Intel Xeon)."]}}